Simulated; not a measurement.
{"formula": "Li2PbCeBr8", "space_group": "P-1", "property": "band gap", "method": {"name": "HSE06, without phonons or spin–orbit coupling, but for the values that name the coupling", "program": "dft", "known_error": "In our three tests on gaps that end in an empty f level, HSE06 without spin–orbit coupling lay 0 to 1.1 eV above the measured optical gap."}, "notes": ["The change that spin–orbit coupling makes to the gap is from HSE06 made self-consistent with it.", "In our tests on five halides of Tl or Pb, HSE06's gap with the coupling was 0.4 to 1.0 eV narrower than the measured one.", "Coordinates of k are in the reciprocal axes of the conventional cell.", "The remaining notes are on the crystal's structure and ground state.", "r²SCAN leaves the 4f electron of trivalent Ce at the Fermi level, which can make an insulator a metal. A partly filled 4f shell has several states in r²SCAN, and a calculation can end in one that is up to 0.1 eV per atom above the lowest."], "caution": "The crystal's structure or ground state is in some doubt; see the notes after the results.", "values": {"band_gap_eV": 1.81, "gap_type": "indirect", "valence_top_at": "zone-boundary point k = (0, 0, 0.5)", "conduction_bottom_at": "zone-boundary point k = (0.5, 0.5, 0)", "least_direct_gap_eV": 1.85, "least_direct_gap_at": "zone-boundary point k = (0, 0, 0.5)", "band_gap_with_spin_orbit_eV": 1.64, "least_direct_gap_with_spin_orbit_eV": 1.68}, "structure": {"cell": {"a": 6.756, "b": 6.885, "c": 8.737, "alpha": 71.99, "beta": 90.07, "gamma": 78.34}, "sites": [["Li", "2i", 0.4572, 0.349, 0.1741], ["Pb", "1a", 0, 0, 0], ["Ce", "1b", 0, 0, 0.5], ["Br", "2i", 0.0942, 0.2695, 0.2008], ["Br", "2i", 0.1231, 0.2366, 0.6734], ["Br", "2i", 0.3822, 0.7524, 0.542], ["Br", "2i", 0.4165, 0.7372, 0.0696]], "relaxed_in": "r²SCAN+rVV10", "starting_structure": "a calculated one from the Alexandria database"}, "ground_state": {"method": "r²SCAN+rVV10", "program": "dft", "energy_above_hull_meV_per_atom": 42, "band_gap_eV": 0.82, "band_gap_with_spin_orbit_eV": 0.74, "magnetic_order": "none"}, "notes_on_the_results": {"notes": ["The remaining notes are on the crystal's structure and ground state.", "Its Ce comes out tetravalent, with no moment, which is doubtful in a compound without N, O, F or Cl: in our tests Ce was trivalent in all 30 such compounds that had a gap and a measured structure, though most of their formulas ask for that. So the real crystal, if it exists, may have moments on Ce, and then a narrower gap or none, whatever the method's usual error."]}, "run_times": {"this_property": ["HSE06 single point with band energies (12 atoms, 48 k-points, bands at 4 k-points): 2.4 min on 32 vCPUs (Intel Xeon).", "HSE06 single point with band energies (12 atoms, 12 k-points, bands at 2 k-points): 80 s on 16 vCPUs (Intel Xeon).", "HSE06+SOC single point with band energies (12 atoms, 12 k-points, bands at 2 k-points): 11 min on 16 vCPUs (Intel Xeon).", "Together these used 4.5 vCPU-hours."]}}